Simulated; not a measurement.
{"formula": "MnIr6Al5", "space_group": "Cmmm", "property": "Bader charges", "method": {"name": "r²SCAN, with Bader's analysis of the density", "program": "our DFT code", "known_error": "In our tests on over 100 crystals, our DFT code's and VASP's mean charges of an element differed by 0.01 e in the median, and by about 0.3 e at most, in perchlorates, where our DFT code's match a calculation with all the electrons."}, "notes": ["Sites are numbered by element in the order of the structure's list, and are given only where an element's atoms differ by 0.05 e or more.", "A Bader charge is not an oxidation state: in a salt it's usually smaller, and in an alloy it also counts how the atoms share the space.", "Our own script averages the atoms' charges, and gives any maximum of the density on a bond between two like atoms of a non-metal or metalloid to those atoms.", "Electrons between the atoms, as in an electride, count as an atom's unless the density has a maximum there.", "The values leave out spin–orbit coupling.", "The remaining notes are on the crystal's structure and ground state.", "r²SCAN can give a metal moments that are too large, or that the real one lacks, and can choose the wrong order."], "caution": "The crystal's structure or ground state is in some doubt; see the notes after the results.", "values": {"mean_charges_e": {"Mn": 0.97, "Ir": -2.05, "Al": 2.27}, "charges_of_unlike_sites_e": {"Ir1": -2.01, "Ir2": -2.08}, "mean_basin_volumes_Å3": {"Mn": 9.1, "Ir": 22.0, "Al": 4.2}}, "structure": {"cell": {"a": 4.243, "b": 12.729, "c": 6.007}, "sites": [["Mn", "2a", 0, 0, 0], ["Ir", "4l", 0, 0.5, 0.2553], ["Ir", "8n", 0, 0.1686, 0.2513], ["Al", "2d", 0, 0, 0.5], ["Al", "4i", 0, 0.3355, 0], ["Al", "4j", 0, 0.3332, 0.5]], "relaxed_in": "r²SCAN", "starting_structure": "a calculated one from the Alexandria database"}, "ground_state": {"method": "r²SCAN", "program": "our DFT code", "energy_above_hull_meV_per_atom": 0, "magnetic_order": "ferromagnetic", "kind_of_order_is_decided_in_this_method": false}, "notes_on_the_results": {"notes": ["The remaining notes are on the crystal's structure and ground state.", "The magnetic order is undecided, since the lowest states are too close to rank with confidence."]}, "run_times": {"this_property": ["Our DFT code, r²SCAN single point with Bader charges (12 atoms, 576 k-points, spin-polarised): 39 s on 16 vCPUs (AMD EPYC)."]}}